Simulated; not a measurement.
{"formula": "BaIn2ThBr8", "space_group": "Pmmm", "property": "orbital make-up of the electronic states", "method": {"name": "r²SCAN+rVV10, with Löwdin's projections of the states", "program": "our DFT code", "known_error": "In our tests on 61 crystals, our DFT code and VASP agreed within 0.05 eV on a centre and 1 point on a share nine times in ten, but another choice of orbitals often changes a share by 10 to 60% of itself, and typically moves a centre by 0.1 eV, or by 0.3 for an early metal's d and 0.7 for a metal's p."}, "notes": ["Our DFT code projects the states on free atoms' orbitals, made orthogonal by Löwdin's method, and our own script averages over energy, so counts and shares are approximate.", "A shell's centre is the mean energy of the middle 80% of its filled states, over all its element's atoms, and its marks are the means around their 10% and 90% points. Its count includes its share of the bonds, so a formally empty shell has one too.", "Energies are from the valence-band top, and states are counted down to −12 eV, or −17 for Ba 5p, In 5s, In 5p, Th 6d and Br 4p. A shell may have gaps between its marks, so its centre is a mean and needn't be a level. Weight in a distant band can pull a mark far out, and the centre too.", "The shares of the highest filled and the lowest empty state are means over any states that are degenerate with them. Those within 0.3 eV can differ, since a flatter band nearby can outweigh that state.", "In reality the 5f states of Th are much changed by spin–orbit coupling and by correlation, which are left out, so their figures are only a rough guide.", "The rest of the states lies in shells that aren't named, such as most elements' outer s, or in no orbital, as between the atoms. Most metals' empty p shells aren't projected on, so their neighbours' counts and shares take in part of that weight.", "The empty d shell of Ba is projected on for the shares, and not for the counts.", "The d shells of Ba and Th are wide enough to take in part of the neighbours' states, so their weight in the filled states can be too high.", "The f shell of Th is empty in the free atom, so its count is mixed in from other states, and its weight in the filled states depends much on the projection.", "r²SCAN puts the empty f levels of Th too low, so their share of the lowest empty states can be too high.", "These states are calculated without spin–orbit coupling, which would split Ba 5p, Br 4p, In 5p, Th 5f and Th 6d.", "The remaining notes are on the crystal's structure and ground state.", "The gap of a halide in r²SCAN+rVV10 is typically 25 to 35% too narrow, by our tests."], "structure": {"cell": {"a": 5.198, "b": 7.758, "c": 10.397}, "sites": [["Ba", "1a", 0, 0, 0], ["In", "2t", 0.5, 0.5, 0.2426], ["Th", "1c", 0, 0, 0.5], ["Br", "2o", 0.5, 0.2527, 0], ["Br", "2p", 0.5, 0.2134, 0.5], ["Br", "4u", 0, 0.2304, 0.2759]], "relaxed_in": "r²SCAN+rVV10", "starting_structure": "a calculated one from the Alexandria database"}, "values": {"filled_shells": {"Ba 5p": {"electrons_per_atom": 6.0, "centre_eV": -12.55, "lower_mark_eV": -13.0, "upper_mark_eV": -12.4}, "In 5s": {"electrons_per_atom": 1.9, "centre_eV": -2.36, "lower_mark_eV": -4.8, "upper_mark_eV": -0.3}, "In 5p": {"electrons_per_atom": 0.8, "centre_eV": null, "lower_mark_eV": null, "upper_mark_eV": -2.0}, "Th 6d": {"electrons_per_atom": 2.0, "centre_eV": null, "lower_mark_eV": null, "upper_mark_eV": -2.1}, "Th 5f": {"electrons_per_atom": 0.6, "centre_eV": -2.42, "lower_mark_eV": -3.7, "upper_mark_eV": -1.0}, "Br 4p": {"electrons_per_atom": 5.4, "centre_eV": -2.74, "lower_mark_eV": -4.2, "upper_mark_eV": -1.5}}, "shares_within_0.3_eV_of_the_valence_band_top_percent": {"Br 4p": 49, "In 5s": 47, "Th 5f": 2, "In 5p": 1, "the rest": 1}, "shares_within_0.3_eV_of_the_conduction_band_bottom_percent": {"Th 5f": 91, "Th 6d": 3, "Br 4p": 3, "In 5p": 1, "the rest": 2}, "shares_of_the_highest_filled_state_percent": {"Br 4p": 52, "In 5s": 46, "In 5p": 1, "the rest": 1}, "shares_of_the_lowest_empty_state_percent": {"Th 5f": 96, "In 5p": 1, "Ba 5d": 1, "the rest": 1}}, "ground_state": {"method": "r²SCAN+rVV10", "program": "our DFT code", "energy_above_hull_meV_per_atom": 67, "magnetic_order": "none"}, "notes_on_the_results": {"notes": ["Part of In 5p lies far down, among the s bands, which pull its lower mark down to −14.9 eV, and can pull its centre too, which comes out at −5.07 eV, so neither is given as a value.", "Part of Th 6d lies far down, among the s bands, which pull its lower mark down to −15.0 eV, and can pull its centre too, which comes out at −4.89 eV, so neither is given as a value.", "The highest energy at which Ba 5p holds most of the states is −12.27 eV, and the next band begins 7.20 eV above that.", "The remaining notes are on the crystal's structure and ground state.", "The crystal's relaxation began in space group P2/m with 12 atoms in the primitive cell, and ended within 0.03 Å of the higher symmetry of space group Pmmm."]}, "run_times": {"this_property": ["Our DFT code, r²SCAN+rVV10 single point with density of states, 2 runs (12 atoms, 60 k-points, 462-point k-mesh for the density of states): 36 to 48 s each on 16 vCPUs (Intel Xeon).", "Of these, the runs added for the analysis of the shells (methods run: r²SCAN+rVV10) used 9.6 vCPU-minutes.", "Of these, the runs added for the analysis of the band edges (methods run: r²SCAN+rVV10) used 13 vCPU-minutes.", "A calculation may also rest on runs that weren't added for it."]}}